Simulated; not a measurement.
{"formula": "RbLiSeF6", "space_group": "P312", "property": "relaxed structure and formation energy", "method": {"name": "r²SCAN", "program": "dft", "known_error": "On oxides and halides in our tests, it missed measured formation enthalpies by 0.07 eV per atom and volumes by 1% on average. Its competing phases and elements may have used any of our builds. Put on one zero, their energies agreed within 0.13 meV per atom in nine of ten, but about one magnetic run in fifty ended in another state."}, "notes": ["A learned potential took the relaxation's first steps, and DFT finished it. No distortion of lower symmetry was looked for, except any that an order of spins or orbitals brings, so the crystal may be unstable against one.", "The hull is built from a list of measured and predicted phases of these elements, in the same method. Most of those were relaxed by a learned potential and then loosely by DFT, which in a few left the potential's cell as it was.", "The formation energy is relative to bcc Rb, bcc Li, trigonal Se and F₂ molecules.", "Our list of phases has no other structure of this formula, so none was compared.", "The gap of a halide in r²SCAN is typically 25 to 35% too narrow, by our tests."], "values": {"formation_energy_eV_per_atom": -2.357, "energy_above_hull_meV_per_atom": 100, "cohesive_energy_eV_per_atom": 3.48, "band_gap_eV": 4.7, "gap_is_direct": false, "least_direct_gap_eV": 4.86, "density_g_per_cm3": 3.18, "volume_Å3_per_atom": 16.55, "magnetic_order": "none", "dimensions_of_bonding": 3, "is_polar": false, "nearest_neighbours_Å": {"Se–F": 1.95, "Li–F": 2.04, "Rb–F": 2.8}, "neighbours": {"Rb": "6 F at 2.80 Å [RbF₆ octahedron, angles 76 to 105°]", "Li": "6 F at 2.04 Å [LiF₆ octahedron, angles 78 to 97°]", "Se": "6 F at 1.95 Å [SeF₆ octahedron, angles 82 to 97°]", "F": "1 Se at 1.95 Å, 1 Li at 2.04 Å and 1 Rb at 2.80 Å"}, "lowest_mixture_of_other_formulas": [{"formula": "RbSeF5", "space_group": "Pnma", "share_of_atoms": 0.778, "formation_energy_eV_per_atom": -2.253, "structure_is_by_analogy": true}, {"formula": "LiF", "space_group": "Fm-3m", "share_of_atoms": 0.222, "formation_energy_eV_per_atom": -3.171, "structure_is_from": "the Materials Project"}], "energy_above_that_mixture_meV_per_atom": 100}, "structure": {"cell": {"a": 5.294, "c": 6.139}, "sites": [["Rb", "1a", 0, 0, 0], ["Li", "1d", "1/3", "2/3", 0.5], ["Se", "1f", "2/3", "1/3", 0.5], ["F", "6l", 0.3843, 0.013, 0.6799]], "relaxed_in": "r²SCAN", "before_relaxation": {"source": "a calculated one from the Alexandria database", "space_group": "P312", "cell": {"a": 5.422, "c": 6.117}, "sites": [["Rb", "1a", 0, 0, 0], ["Li", "1d", "1/3", "2/3", 0.5], ["Se", "1f", "2/3", "1/3", 0.5], ["F", "6l", 0.3895, 0.0168, 0.683]]}}, "notes_on_the_results": {"notes": ["Through its 6 F, Li shares edges with 3 Se. Through its 6 F, Se shares edges with 3 Li. That count leaves out Rb.", "No moments survive from a start with parallel spins.", "The band gap is indirect, from a point near k = (0.65, −0.32, 0.26) to A. The least direct gap lies at A. Here k is in the reciprocal axes of the conventional cell."]}, "run_times": {"relaxation_and_ground_state": ["The learned potential PET-MAD, first guess at the structure, which DFT may not use (9 atoms): 18 s on 4 vCPUs (AMD EPYC).", "r²SCAN single point, 2 runs (9 atoms): 13 s (81 k-points, spin-polarised) and 13 s (294 k-points) on 4 vCPUs (Intel Xeon).", "r²SCAN relaxation (9 atoms, 81 k-points, 6 steps): 21 s on 4 vCPUs (Intel Xeon).", "r²SCAN single point with band energies, 3 runs (9 atoms, 81 k-points): from 9 s (bands at 6 k-points) to 17 s (bands at 67 k-points) on 4 vCPUs (Intel Xeon), summing to 39 s.", "Together these used 6.9 vCPU-minutes."]}}